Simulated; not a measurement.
{"formula": "Cs2MgGe3Se8", "space_group": "P2_12_12_1", "property": "relaxed structure and ground state", "method": {"name": "B3LYP", "program": "dft", "in_general": "The crystal is relaxed with density functional theory in a plane-wave PAW code, using B3LYP, a hybrid functional that was fitted to molecules, with a fifth of exact exchange, with spin. DFT starts from a learned potential's guess (PET-MAD or PET-OMat) where that lies near the starting structure, and from the starting structure too where the guess goes far. A few collinear magnetic orders are tried wherever a moment survives, and the relaxation keeps the starting symmetry unless such an order lowers it. All this is at 0 K, for perfectly ordered crystals, without zero-point energy, spin–orbit coupling, a Hubbard U or long-range dispersion forces. Here r²SCAN relaxes each crystal first and searches its magnetic orders. B3LYP then relaxes it again on a coarser k-mesh, and its energy is corrected to the usual mesh by the change that r²SCAN shows between the two. In HSE06, where we tested it, that leaves an error of about 2 meV per atom in an insulator, and up to 20 in a metal. Where both functionals give a crystal no moments and a gap of over 0.15 eV, and r²SCAN shows that the coarser mesh displaces its structure, that is corrected in the same way."}, "values": {"volume_Å3_per_atom": 37.89, "density_g_per_cm3": 3.57, "formation_energy_eV_per_atom": -0.855, "band_gap_eV": 2.89, "least_direct_gap_eV": 2.89, "magnetic_order": "none"}, "structure": {"cell": {"a": 7.936, "b": 14.551, "c": 18.377}, "sites": [["Cs", "4a", 0.2052, 0.2127, 0.3402], ["Cs", "4a", 0.2503, 0.1317, 0.9332], ["Mg", "4a", 0.0182, -0.0098, 0.64], ["Ge", "4a", 0.0243, 0.5337, 0.3531], ["Ge", "4a", 0.2213, 0.5397, 0.687], ["Ge", "4a", 0.2447, 0.5444, 0.0253], ["Se", "4a", 0.0139, 0.4203, 0.4514], ["Se", "4a", -0.0068, 0.9407, 0.258], ["Se", "4a", 0.0032, 0.1033, 0.7496], ["Se", "4a", 0.0158, 0.0889, 0.5205], ["Se", "4a", 0.195, 0.3837, 0.6412], ["Se", "4a", 0.2232, 0.1222, 0.1422], ["Se", "4a", 0.2511, 0.387, 0.069], ["Se", "4a", 0.2334, 0.3752, 0.8554]], "relaxed_in": "B3LYP", "starting_structure": "a measured one from the Crystallography Open Database", "before_relaxation": {"space_group": "P2_12_12_1", "cell": {"a": 7.663, "b": 12.724, "c": 17.772}, "sites": [["Cs", "4a", 0.2306, 0.1874, 0.3483], ["Cs", "4a", 0.2442, 0.1261, 0.9462], ["Mg", "4a", 0.0193, 0.001, 0.6524], ["Ge", "4a", 0.0168, 0.5255, 0.3467], ["Ge", "4a", 0.235, 0.5501, 0.6776], ["Ge", "4a", 0.2399, 0.56, 0.017], ["Se", "4a", 0, 0.4027, 0.4497], ["Se", "4a", 0.0038, 0.9127, 0.2622], ["Se", "4a", 0.0089, 0.1212, 0.7677], ["Se", "4a", 0.0154, 0.1207, 0.5353], ["Se", "4a", 0.221, 0.3694, 0.6402], ["Se", "4a", 0.2285, 0.1313, 0.1501], ["Se", "4a", 0.2341, 0.3796, 0.053], ["Se", "4a", 0.2365, 0.3719, 0.8435]]}}, "measured": ["The calculation began from the structure of COD 4001805 (Morris et al., Chemistry of Materials, 2013, doi:10.1021/cm401817r)."], "notes_on_the_results": {"notes": ["Relaxed Cs₂MgGe₃Se₈: space group P2_12_12_1, 56 atoms in the primitive cell, 37.89 Å³ per atom, 3.57 g/cm³", "Neighbours: Cs1 has 9 Se at 3.87 to 4.58 Å [1 more Se at 4.94 Å]. Cs2 has 9 Se at 3.82 to 4.47 Å [2 more Se at 5.23 to 5.37 Å]. Mg has 4 Se (1 at 2.60, 1 at 2.61 and 2 at 2.62 Å) [MgSe₄ tetrahedron, angles 101 to 115°]. Ge1, Ge2 and Ge3 have 4 Se at 2.32 to 2.45 Å [GeSe₄ tetrahedron, angles 96 to 119°]. Se1 and Se5 have 2 Ge at 2.40 to 2.45 Å (83 to 104° apart) and 2 Cs at 3.95 to 4.30 Å. Se2 has 2 Ge at 2.40 and 2.45 Å (104° apart) and 3 Cs (1 at 3.95, 1 at 4.09 and 1 at 4.56 Å). Se3 and Se6 have 1 Ge at 2.32 to 2.35 Å, 1 Mg at 2.60 to 2.62 Å and 2 Cs at 3.85 to 3.93 Å. Se4 has 1 Ge at 2.32 Å, 1 Mg at 2.62 Å and 3 Cs (1 at 4.04, 1 at 4.06 and 1 at 4.58 Å). Se7 has 2 Ge at 2.43 Å (83° apart) and 3 Cs (1 at 3.97, 1 at 3.98 and 1 at 4.47 Å). Se8 has 1 Ge at 2.34 Å, 1 Mg at 2.61 Å and 1 Cs at 3.82 Å. The shortest Ge–Ge distance is 3.22 Å and Mg–Ge 3.77 Å.", "Formation energy: −0.855 eV per atom, from bcc Cs (space group Im-3m), hcp Mg (space group P6_3/mmc), Ge (space group Fd-3m) and trigonal Se (space group P3_121).", "Magnetism: no moments.", "r²SCAN had relaxed the crystal to 32.74 Å³ per atom.", "Band gap (B3LYP): 2.89 eV, direct, at Γ. On this structure r²SCAN's gap is 1.99 eV, and direct."]}, "run_times": {"this_calculation": ["The learned potential PET-MAD, first guess at the structure, which DFT may not use (56 atoms): 18 s on 4 vCPUs (AMD EPYC).", "r²SCAN single point, 3 runs (56 atoms): from 46 s (6 k-points, spin-polarised) to 3.0 min (45 k-points) on 16 vCPUs (AMD EPYC), summing to 4.9 min.", "r²SCAN single point (56 atoms, 2 k-points): 33 s on 4 vCPUs (AMD EPYC).", "r²SCAN relaxation (56 atoms, 6 k-points, 6 steps): 53 s on 16 vCPUs (AMD EPYC).", "B3LYP relaxation, 2 runs (56 atoms, 2 k-points): 2.9 min (4 steps) and 3.4 min (8 steps) on 32 vCPUs.", "r²SCAN single point with band energies, 3 runs (56 atoms, 6 k-points): from 41 s (bands at 5 k-points) to 2.5 min (bands at 30 k-points) on 16 vCPUs (Intel Xeon), summing to 4.0 min.", "B3LYP single point with band energies (56 atoms, 4 k-points, bands at 1 k-point): 4.2 min on 32 vCPUs (Intel Xeon).", "Together these used 8.3 vCPU-hours."]}}